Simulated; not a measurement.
{"formula": "BaLaAgSe2S", "space_group": "Cmcm", "property": "self-trapping of a carrier as a small polaron", "of": {"carrier": "hole"}, "method": {"name": "r²SCAN+rVV10 supercell at one k-point, searched from several distortions in PBEsol, with the carrier's self-interaction avoided by taking its energy from an orbital of the distorted, neutral cell and its forces from a run with a twentieth of it, and corrected for the cell's size", "program": "VASP 6.6.1, with our DFT code for the permittivities, and pydefect 0.10.1 for the correction", "known_error": "In 34 cases in oxides and halides, of which only three were free holes, it agreed with measurement on whether a carrier traps itself."}, "notes": ["A starting distortion around a single atom was calculated for Se, Ag and S, and for no other element.", "Only a few of the crystal's bonds and sites were distorted, so a trap elsewhere isn't ruled out.", "The remaining notes are on the crystal's structure and ground state.", "r²SCAN+rVV10 puts Cu's and Ag's filled d levels too high, so such a compound's gap is typically 0.6 to 1.1 eV too narrow, and can close."], "structure": {"cell": {"a": 4.343, "b": 14.02, "c": 10.804}, "sites": [["Ag", "4c", 0, 0.4732, 0.25], ["Ba", "4c", 0, 0.7399, 0.25], ["La", "4a", 0, 0, 0], ["Se", "8f", 0, 0.3567, 0.0588], ["S", "4c", 0, 0.0755, 0.25]], "relaxed_in": "r²SCAN+rVV10", "starting_structure": "a calculated one from the Open Quantum Materials Database"}, "values": {"trapping_energy_eV": 0.0}, "ground_state": {"method": "r²SCAN+rVV10", "program": "our DFT code", "energy_above_hull_meV_per_atom": 0, "magnetic_order": "none"}, "notes_on_the_results": {"notes": ["The supercell has 48 atoms, and its images lie 9.6 Å apart. In that cell, at one mean-value k-point, away from Γ, VASP relaxed six starting distortions with PBEsol, and then with r²SCAN+rVV10 the lowest that stayed localised and the likeliest that didn't. In r²SCAN+rVV10, at that k-point, the undistorted cell's highest filled orbital is 44% on Se, 27% on Ag, 19% on S and 7% on La, counting only what lies within spheres about the atoms.", "No self-trapped hole was found. Held on and around one Ag (one with 2 S and 2 Se neighbours), it costs 0.11 eV more than a free hole at the valence-band top, and is on the verge of spreading out. So the trapping energy is given as 0. A large polaron, wider than the cell, isn't ruled out."]}, "run_times": {"this_property": ["Our DFT code, r²SCAN single point, 2 runs (12 atoms): 12 s (48 k-points) and 18 s (144 k-points) on 4 vCPUs (AMD EPYC).", "Our DFT code, r²SCAN single point with band energies (12 atoms, 48 k-points, bands at 52 k-points): 10 s on 16 vCPUs (AMD EPYC).", "Our DFT code, r²SCAN single point with band energies, 2 runs (12 atoms, 48 k-points): 13 s (bands at 16 k-points) and 14 s (bands at 8 k-points) on 4 vCPUs (AMD EPYC).", "Our DFT code, r²SCAN DFPT Γ-point phonons, permittivity and Born charges with their ground state (12 atoms, 48 k-points, further k-points of its own for the field's response): 55 s on 16 vCPUs (AMD EPYC).", "pydefect, finite-size charge corrections, 7 runs: 3 to 6 s each on 4 vCPUs (AMD EPYC), summing to 33 s."]}}